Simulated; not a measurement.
{"formula": "LaCoZn2", "space_group": "Cmcm", "property": "magnetic moments under pressure", "method": {"name": "r²SCAN, from cells of slightly less and more volume with the shape and atoms relaxed, at 0 K", "program": "dft", "known_error": "In our tests of r²SCAN on three strongly magnetic metals, the net moment's fall with pressure was within 12% of the measured one in two of them, but three times too small in YFe₂, and in 29 crystals whose d ln m/d ln V was 1 or more, another meta-GGA found no magnetic order in half, and typically differed by a factor of two in the rest."}, "notes": ["The remaining notes are on the crystal's structure and ground state.", "r²SCAN puts the magnetic metals Cr, Fe and Co too low in energy beside many of their compounds, so one that has been made can seem unstable, most of all where that element is among its competing phases.", "r²SCAN can give a metal moments that are too large, or that the real one lacks, and can choose the wrong order."], "caution": "The crystal's structure or ground state is in some doubt; see the notes after the results.", "values": {"log_moment_slope_with_log_volume": 1.8, "hydrostatic_bulk_modulus_GPa": 72.8}, "structure": {"cell": {"a": 3.95, "b": 9.792, "c": 7.676}, "sites": [["La", "4c", 0, 0.0495, 0.25], ["Co", "4c", 0, 0.7941, 0.25], ["Zn", "8f", 0, 0.3331, 0.0485]], "relaxed_in": "r²SCAN", "starting_structure": "a calculated one from the Alexandria database"}, "ground_state": {"method": "r²SCAN", "program": "dft", "energy_above_hull_meV_per_atom": 91, "magnetic_order": "antiferromagnetic", "kind_of_order_is_decided_in_this_method": false}, "notes_on_the_results": {"notes": ["With 2% less and more volume (steps of 0.02 in ln V), and the shape and atoms relaxed, in the same magnetic order, the pressure changes by +1.52 and −1.39 GPa, which is a bulk modulus of 72.8 GPa. Each 1% of volume changes a by 0.27%, b by 0.47% and c by 0.25%.", "The integral of the spin density's size, which is 0.34 μB per atom, changes by −3.58% when squeezed and by +3.62% when stretched, so d ln m/d ln V is 1.80.", "The remaining notes are on the crystal's structure and ground state.", "The magnetic order is undecided, since the lowest states are too close to rank with confidence."]}, "run_times": {"this_property": ["r²SCAN relaxation in a fixed cell, 6 runs (16 atoms, 300 k-points, spin-polarised): from 27 s (1 step) to 68 s (4 steps) on 16 vCPUs (AMD EPYC), summing to 5.0 min."]}}